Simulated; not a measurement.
{"formula": "YNiGa2", "space_group": "Cmcm", "property": "dilute substitutional solute", "of": {"solute": "Pd"}, "method": {"name": "r²SCAN supercell, relaxed in a fixed cell and corrected for its strain", "program": "dft", "known_error": "In pure non-magnetic metals, plain r²SCAN missed 22 measured heats of solution by 0.13 eV on average and up to 0.5, 32 changes of volume by 0.6 Å³ and up to 3.8, with transition metals' the worst, and 18 bindings with a vacancy by 0.07 eV and up to 0.2, and all three heats at saturation were 0.3 to 0.7 eV too high; no compound was checked."}, "notes": ["One atom of Pd took the place of one of Ni or Ga or Y in a supercell of 48 atoms that repeats every 10.2 Å, and the atoms were relaxed in the fixed cell. Each of three unlike sites was calculated.", "The remaining notes are on the crystal's structure and ground state.", "A real form can lie above another if it is made at high pressure or temperature. DFT can also misrank two forms, as r²SCAN puts rutile above anatase, and hcp Co above bcc."], "values": {"replaces": "Ni", "heat_of_solution_from_its_element_eV": -0.94, "chemical_potential_of_the_replaced_atom_for_that_heat_from_its_element_eV": -0.46, "heat_of_solution_at_saturation_eV": 0.17, "change_of_volume_Å3_per_solute_atom": 5.9}, "structure": {"cell": {"a": 4.063, "b": 10.183, "c": 6.628}, "sites": [["Y", "4c", 0, 0.0684, 0.25], ["Ni", "4c", 0, 0.7879, 0.25], ["Ga", "8f", 0, 0.3504, 0.0551]], "relaxed_in": "r²SCAN", "starting_structure": "a measured one from the Crystallography Open Database"}, "ground_state": {"method": "r²SCAN", "program": "dft", "energy_above_hull_meV_per_atom": 14, "magnetic_order": "none"}, "notes_on_the_results": {"notes": ["Its heat of solution on Ni is −0.94 eV, counted from fcc Pd (space group Fm-3m, ferromagnetic in r²SCAN, unlike the real metal; the moments lower that metal by about 10 meV per Pd atom), so dissolving it gives off heat. That is for the growth of the host that favours the solute most, with a chemical potential, counted from the element at 0 K, of −0.46 eV for Ni, in equilibrium with solid YGa₂ from the Materials Project. The heat would be −0.50 eV on Ga and 0.61 eV on Y, in the growth that favours each. So those differences needn't be site preferences. The Pd prefers the site of Ni to that of Ga by 0.57 eV where the host is grown poorest in Ni, the site of Ni to that of Ga by 0.31 eV where it is poorest in Ga, and the site of Ni to that of Ga by 0.78 eV where it is poorest in Y. At saturation the heat on Ni is 0.17 eV, with chemical potentials, counted from the elements at 0 K, of −0.98 eV for Pd and −0.33 eV for Ni, in equilibrium with solid YPdGa₂ from the Materials Project. The higher the heat at saturation, the less dissolves.", "With the Pd on Ni, relaxing moves the nearest atoms: 6 Ga by 0.08 Å outwards; 1 Y by 0.08 Å outwards. The Pd ends 0.03 Å off the site, and as nearest neighbours has 6 Ga at 2.57 Å and 3 Y at 2.91 to 3.07 Å. By the cell's stress and the host's bulk modulus, each atom of Pd would swell the crystal by 5.9 Å³, or 34% of a mean atom's volume. The Pd has next to no moment.", "On Ga the Pd would change the volume by +0.6 Å³, and has 4 Ga at 2.60 to 3.06 Å, 3 Ni at 2.67 Å and 4 Y at 2.89 to 3.07 Å. On Y it would change the volume by −11.0 Å³, and has 10 Ga at 2.81 to 3.35 Å and 3 Ni at 2.87 to 2.94 Å.", "No site between the atoms was calculated. Each cell was relaxed again after the Pd had been pushed 0.3 Å off its place, so that no symmetry could hold it. That gained no more than 0.02 eV. A lower form may still have been missed. Zero-point motion and the entropy of vibrations are left out.", "The remaining notes are on the crystal's structure and ground state.", "The crystal lies 14 meV per atom above another structure of this formula, one built by analogy with a form of SmNiGa₂, in space group Cmmm."]}, "run_times": {"this_property": ["Choice of a supercell: 3 s on 16 vCPUs (AMD EPYC).", "r²SCAN single point, 9 runs: from 27 s (8 atoms, 1,152 k-points) to 2.9 min (48 atoms, 192 k-points) on 16 vCPUs (AMD EPYC), summing to 11 min.", "r²SCAN relaxation in a fixed cell, 9 runs (48 atoms, 3×3×3 k-mesh): from 30 s (4 steps) to 94 s (5 steps) on 16 vCPUs, summing to 8.4 min.", "Together these used 5.3 vCPU-hours.", "Its runs, timed or not, include those on the perfect crystal, but not any shared ones behind its elements' energies and its competing phases."]}}